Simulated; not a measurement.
{"formula": "Sc(OH)Br2·5H2O", "space_group": "P-1", "property": "spin–orbit splittings at the band edges", "method": {"name": "r²SCAN with spin–orbit coupling", "program": "dft", "known_error": "In our tests on 11 semiconductors with no atom heavier than tellurium, r²SCAN's split-off energies were typically 5% under the measured ones (in Carrier and Wei, arXiv:cond-mat/0403409), while its gaps are usually too narrow, and its spin splittings have had only one test against measurement (Sakano et al., arXiv:1205.3005)."}, "notes": ["The bands, and so the gap, were made self-consistent with spin–orbit coupling, with no atom moved.", "The crystal has an inversion, which with time reversal keeps every level twofold, so no band's spins are split.", "Coordinates of k are in the reciprocal axes of the conventional cell.", "The remaining notes are on the crystal's structure and ground state.", "In a crystal of molecules, the gap in r²SCAN+rVV10 was typically 35 to 45% narrower than by G₀W₀ in our tests."], "structure": {"cell": {"a": 7.213, "b": 8.293, "c": 8.645, "alpha": 94.16, "beta": 114.64, "gamma": 102.91}, "sites": [["Sc", "2i", 0.1273, 0.1591, 0.1733], ["O", "2i", 0.0269, 0.8998, 0.0929], ["O", "2i", 0.0513, 0.9189, 0.6829], ["O", "2i", 0.0494, 0.6511, 0.8882], ["O", "2i", 0.2953, 0.3572, 0.41], ["O", "2i", 0.3709, 0.3275, 0.1223], ["O", "2i", 0.4037, 0.083, 0.3417], ["H", "2i", 0.0359, 0.5541, 0.8092], ["H", "2i", 0.0455, 0.8223, 0.1739], ["H", "2i", 0.0689, 0.8424, 0.6013], ["H", "2i", 0.1586, 0.0261, 0.7125], ["H", "2i", 0.1875, 0.6762, 0.9892], ["H", "2i", 0.2563, 0.4609, 0.4265], ["H", "2i", 0.3477, 0.3234, 0.5231], ["H", "2i", 0.3849, 0.3068, 0.0155], ["H", "2i", 0.4265, 0.4484, 0.1664], ["H", "2i", 0.4239, 0.9756, 0.3096], ["H", "2i", 0.4545, 0.8392, 0.5877], ["Br", "2i", 0.1169, 0.6826, 0.4084], ["Br", "2i", 0.4691, 0.2522, 0.7923]], "relaxed_in": "r²SCAN+rVV10", "starting_structure": "a measured one from the Crystallography Open Database"}, "values": {"r²SCAN_gap_without_the_coupling_eV": 4.66, "r²SCAN_gap_with_the_coupling_eV": 4.61, "valence_top_at": "near k = (0.08, 0.54, −0.46)", "conduction_bottom_at": "Γ", "valence_spin_splitting_meV": 0, "valence_spin_splitting_coefficient_α_eV_Å": 0, "conduction_spin_splitting_meV": 0, "conduction_spin_splitting_coefficient_α_eV_Å": 0}, "ground_state": {"method": "r²SCAN+rVV10", "program": "dft", "energy_above_hull_meV_per_atom": 0, "magnetic_order": "none"}, "notes_on_the_results": {"notes": ["Without the coupling, neither edge is a threefold level that lies clear of the other bands, so no split-off energy is given."]}, "run_times": {"this_property": ["r²SCAN single point (40 atoms, 24 k-points): 32 s on 4 vCPUs (Intel Xeon Platinum 8259CL).", "r²SCAN single point (40 atoms, 96 k-points): 15 s on 16 vCPUs (AMD EPYC).", "r²SCAN single point with band energies, 2 runs (40 atoms, 24 k-points): 9 s (bands at 29 k-points) and 15 s (bands at 116 k-points) on 16 vCPUs (AMD EPYC).", "r²SCAN+SOC single point with band energies (40 atoms, 24 k-points, with a search for the band edges over many further k-points): 20 s on 16 vCPUs (AMD EPYC).", "Together these used 18 vCPU-minutes."]}}